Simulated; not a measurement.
{"material": "Au(001) on HfC(110) (rock salt structure)", "family": "metal films on conducting carbides and nitrides", "design": {"metal": "Au(001)", "substrate": "HfC(110)"}, "interface": "Au(001) on HfC(110) (rock salt structure)", "metal_structure": "fcc", "model": "A clean film on a clean face, at 0 K. It is strained to a common cell with at least six of its atoms to a layer, and never to a smaller one or a multiple of that, even where the two lattices match, so it usually meets the face at many different sites. The work of adhesion is the work to part them, or twice the metal's surface energy if that is less. The contact angle follows from it by the Young–Dupré equation.", "method": "r²SCAN+rVV10 with PAW, in the DFT code. The learned potential PET-MAD searched for the face's reconstruction and the film's placing, and DFT relaxed the lowest that it found, with the ceramic's lower half held and the film's outer layers rigid. There is no dipole correction. The film was laid on two reconstructions. The first is from a search of the face's smallest cell, and the second is the lowest that fits this cell from further searches, of larger cells too. The work is counted from the more stable interface, which is the second, to the lower of the two bare slabs and of the two free films. The structures, the distances and the work before the sides relax are that interface's. The ceramic's surface energy is that of the lowest reconstruction that PET-MAD found in short searches of the face's smallest cell and of larger ones, by r²SCAN+rVV10, with its own PAW datasets and a smooth cutoff centred on 390 eV. It was relaxed on the slab's top, and the underside's share was taken off, so that the value is for a slab with it on both faces. A longer search might lower it. Each material's crystal, the ceramic's surface energy and the metal's were calculated once beforehand, and aren't among this design's timed runs. The crystals are from the DFT code, and a surface energy whose method isn't given above is from the DFT code.", "check_against_measurements": {"summary": "The work of adhesion was compared with published wetting, mostly read at second hand (Samsonov 1980, Xiao 1996, Nicholas 1998, Frage 2002, and others). Nearly all is of liquid drops, whose works were divided by 0.78, the median ratio of the liquids' measured tensions to the calculated surface energies. Only six pairs on these crystals were scored, too few for a verdict. Changes between Ag, Cu, Co and Ni on TiN were 0.89 J/m² off, against 1.68 for predicting none. The one change of substrate was 2.7 J/m² off, against a single doubtful angle for Co on ZrN, so the least change is supported only for a change of metal. On TiN and TiC, Ag, Cu, Co and Sn came out 0.5 to 1.2 J/m² too high. Pairs that reacted in the laboratory or were disputed were left out, though some are allowed here, such as Co on TiC. The angle was not scored, and the height is unchecked. Those six are all on the rock salt structure. Two that were found later, Cu on Mo₂C and Ag on Ti₂SnC, were missed by 0.1 and 0.2 J/m². The second was calculated to wet fully, so its value is just twice silver's surface energy. The other structures are unchecked, as are films of Sb, Bi and compounds.", "properties": {"work of adhesion": {"bar": "missed, with an error in a change of 1.30 J/m² where at most 0.45 was allowed, on 4 independent changes where 8 were needed", "least_change_taken_as_resolved": "1.5 J/m²"}}}, "caution": "Some of these results are doubtful; see the notes after them.", "work_of_adhesion_J_per_m2": 2.79, "work_to_part_J_per_m2": 3.04, "work_to_part_before_sides_relax_J_per_m2": 3.8, "work_to_part_by_PET_MAD_J_per_m2": 2.52, "given_back_as_sides_relax_J_per_m2": {"film": 0.65, "ceramic": 0.11}, "contact_angle_degrees": 0, "metal_surface_energy_J_per_m2": 1.39, "ceramic_surface_energy_mean_of_both_faces_J_per_m2": 3.9, "first_layer_above_highest_ceramic_atom_angstrom": 1.28, "first_layer_to_nearest_ceramic_atom": {"Au–C": {"least_angstrom": 2.17, "mean_angstrom": 2.51, "film_atoms": 11, "film_atoms_near_the_least": 8, "near_means_within_angstrom": 0.35}, "Au–Hf": {"least_angstrom": 2.71, "mean_angstrom": 2.83, "film_atoms": 11, "film_atoms_near_the_least": 11, "near_means_within_angstrom": 0.35}}, "in_the_top_angstrom_of_a_cell_of_the_bare_face": "6 C and 6 Hf, over the 6 cells that the film spans, for the reconstruction under the film", "area_angstrom2": 91.0, "film_principal_strains": [0.0214, -0.037], "angle_as_laid_between_film_shortest_in_plane_bond_and_face_shortest_repeat_degrees": 25.2, "k_mesh": [4, 2, 1], "structure_relaxed_by_PET_MAD": {"cell_angstrom": [[-6.548, 0.0, 0.0], [-3.274, -13.891, 0.0], [0.0, 0.0, 26.131]], "elements": ["C", "C", "C", "C", "C", "C", "Hf", "Hf", "Hf", "Hf", "Hf", "Hf", "C", "C", "C", "C", "C", "C", "Hf", "Hf", "Hf", "Hf", "Hf", "Hf", "C", "C", "C", "C", "C", "C", "Hf", "Hf", "Hf", "Hf", "Hf", "Hf", "C", "C", "C", "C", "C", "C", "Hf", "Hf", "Hf", "Hf", "Hf", "Hf", "C", "C", "C", "C", "C", "C", "Hf", "Hf", "Hf", "Hf", "Hf", "Hf", "Au", "Au", "Au", "Au", "Au", "Au", "Au", "Au", "Au", "Au", "Au", "Au", "Au", "Au", "Au", "Au", "Au", "Au", "Au", "Au", "Au", "Au", "Au", "Au", "Au", "Au", "Au", "Au", "Au", "Au", "Au", "Au", "Au", "Au", "Au", "Au", "Au", "Au", "Au", "Au", "Au", "Au", "Au", "Au"], "positions_angstrom": [[-6.548, -6.946, 5.5], [-6.548, -2.316, 5.5], [-3.274, -6.946, 5.5], [-3.274, -2.316, 5.5], [-6.548, -11.576, 5.5], [-3.274, -11.576, 5.5], [-6.548, -9.26, 5.58], [-6.548, -4.629, 5.58], [-3.274, -9.26, 5.58], [-3.274, -4.629, 5.58], [-6.548, -13.89, 5.58], [-3.274, -13.89, 5.58], [-4.912, -9.26, 7.022], [-4.912, -4.63, 7.022], [-8.186, -9.26, 7.022], [-1.638, -4.63, 7.022], [-4.912, -13.89, 7.022], [-8.186, -13.89, 7.022], [-4.911, -6.945, 7.056], [-4.911, -2.314, 7.056], [-8.185, -6.945, 7.056], [-1.637, -2.314, 7.056], [-4.911, -11.575, 7.056], [-8.185, -11.575, 7.056], [-6.548, -6.945, 8.716], [-6.548, -2.315, 8.716], [-3.274, -6.945, 8.716], [-3.274, -2.315, 8.716], [-6.548, -11.576, 8.716], [-3.274, -11.576, 8.716], [-6.548, -9.26, 8.716], [-6.548, -4.63, 8.716], [-3.274, -9.26, 8.716], [-3.274, -4.63, 8.716], [-3.274, 0.0, 8.716], [0.0, 0.0, 8.716], [-4.911, -9.247, 10.375], [-4.99, -4.703, 10.302], [-8.203, -9.227, 10.419], [-1.728, -4.578, 10.357], [-1.582, 0.001, 10.481], [-8.151, -13.913, 10.461], [-4.862, -6.938, 10.263], [-4.92, -2.345, 10.234], [-1.675, -6.93, 10.206], [-1.573, -2.326, 10.335], [-4.908, -11.559, 10.234], [-8.132, -11.565, 10.282], [-1.97, -6.405, 12.525], [-6.44, -2.418, 12.045], [-3.184, -6.882, 11.983], [-5.286, -3.055, 12.474], [-6.622, -11.531, 11.868], [-5.503, -11.334, 12.653], [-6.539, -9.332, 11.892], [-6.767, -4.781, 11.944], [-3.311, -9.17, 11.911], [-3.505, -4.653, 11.913], [-6.498, -13.693, 11.961], [-3.203, -14.005, 11.992], [-13.142, -16.14, 13.234], [-10.717, -15.464, 14.24], [-14.549, -13.946, 14.333], [-14.945, -20.956, 13.223], [-11.756, -18.735, 14.306], [-15.143, -18.184, 14.329], [-15.94, -24.034, 14.561], [-13.24, -23.035, 14.632], [-17.454, -21.683, 13.995], [-14.531, -26.581, 14.104], [-18.548, -25.306, 13.218], [-14.982, -16.014, 16.307], [-12.422, -14.747, 16.339], [-9.744, -13.521, 16.403], [-16.349, -19.713, 16.291], [-13.635, -18.475, 16.532], [-11.039, -17.201, 16.449], [-17.834, -23.533, 16.513], [-15.162, -22.154, 16.482], [-12.449, -20.939, 16.398], [-16.807, -26.108, 16.39], [-14.045, -24.882, 16.541], [-12.974, -16.601, 18.58], [-10.295, -15.338, 18.58], [-14.164, -14.075, 18.58], [-14.462, -20.389, 18.58], [-11.783, -19.126, 18.58], [-15.652, -17.864, 18.58], [-15.95, -24.178, 18.58], [-13.271, -22.915, 18.58], [-17.141, -21.652, 18.58], [-14.76, -26.703, 18.58], [-18.629, -25.44, 18.58], [-14.908, -15.97, 20.631], [-12.23, -14.707, 20.631], [-9.551, -13.444, 20.631], [-16.397, -19.758, 20.631], [-13.718, -18.495, 20.631], [-11.039, -17.232, 20.631], [-17.885, -23.546, 20.631], [-15.206, -22.284, 20.631], [-12.527, -21.021, 20.631], [-16.694, -26.072, 20.631], [-14.016, -24.809, 20.631]]}, "structure_relaxed_by_DFT": {"cell_angstrom": [[-6.548, 0.0, 0.0], [-3.274, -13.891, 0.0], [0.0, 0.0, 26.131]], "elements": ["C", "C", "C", "C", "C", "C", "Hf", "Hf", "Hf", "Hf", "Hf", "Hf", "C", "C", "C", "C", "C", "C", "Hf", "Hf", "Hf", "Hf", "Hf", "Hf", "C", "C", "C", "C", "C", "C", "Hf", "Hf", "Hf", "Hf", "Hf", "Hf", "C", "C", "C", "C", "C", "C", "Hf", "Hf", "Hf", "Hf", "Hf", "Hf", "C", "C", "C", "C", "C", "C", "Hf", "Hf", "Hf", "Hf", "Hf", "Hf", "Au", "Au", "Au", "Au", "Au", "Au", "Au", "Au", "Au", "Au", "Au", "Au", "Au", "Au", "Au", "Au", "Au", "Au", "Au", "Au", "Au", "Au", "Au", "Au", "Au", "Au", "Au", "Au", "Au", "Au", "Au", "Au", "Au", "Au", "Au", "Au", "Au", "Au", "Au", "Au", "Au", "Au", "Au", "Au"], "positions_angstrom": [[-6.548, -6.946, 5.5], [-6.548, -2.316, 5.5], [-3.274, -6.946, 5.5], [-3.274, -2.316, 5.5], [-6.548, -11.576, 5.5], [-3.274, -11.576, 5.5], [-6.548, -9.26, 5.58], [-6.548, -4.629, 5.58], [-3.274, -9.26, 5.58], [-3.274, -4.629, 5.58], [-6.548, -13.89, 5.58], [-3.274, -13.89, 5.58], [-4.912, -9.26, 7.022], [-4.912, -4.63, 7.022], [-8.186, -9.26, 7.022], [-1.638, -4.63, 7.022], [-4.912, -13.89, 7.022], [-8.186, -13.89, 7.022], [-4.911, -6.945, 7.056], [-4.911, -2.314, 7.056], [-8.185, -6.945, 7.056], [-1.637, -2.314, 7.056], [-4.911, -11.575, 7.056], [-8.185, -11.575, 7.056], [-6.548, -6.945, 8.716], [-6.548, -2.315, 8.716], [-3.274, -6.945, 8.716], [-3.274, -2.315, 8.716], [-6.548, -11.576, 8.716], [-3.274, -11.576, 8.716], [-6.548, -9.26, 8.716], [-6.548, -4.63, 8.716], [-3.274, -9.26, 8.716], [-3.274, -4.63, 8.716], [-3.274, 0.0, 8.716], [0.0, 0.0, 8.716], [-4.898, -9.248, 10.384], [-4.984, -4.696, 10.304], [-8.183, -9.224, 10.405], [-1.717, -4.59, 10.362], [-1.591, 0.001, 10.473], [-8.146, -13.912, 10.446], [-4.865, -6.938, 10.264], [-4.934, -2.344, 10.234], [-1.678, -6.93, 10.201], [-1.576, -2.34, 10.327], [-4.914, -11.556, 10.217], [-8.137, -11.557, 10.28], [-1.953, -6.502, 12.537], [-6.446, -2.425, 12.048], [-3.187, -6.907, 11.939], [-5.276, -3.052, 12.487], [-6.595, -11.528, 11.836], [-5.533, -11.385, 12.706], [-6.527, -9.324, 11.9], [-6.757, -4.829, 11.932], [-3.277, -9.173, 11.888], [-3.478, -4.681, 11.897], [-6.498, -13.693, 11.944], [-3.204, -13.968, 11.972], [-13.213, -16.133, 13.184], [-10.742, -15.638, 14.062], [-14.594, -13.97, 14.294], [-14.909, -20.954, 13.231], [-11.775, -18.772, 14.278], [-15.136, -18.195, 14.305], [-15.877, -24.07, 14.525], [-13.215, -23.068, 14.599], [-17.429, -21.714, 14.023], [-14.565, -26.697, 14.15], [-18.586, -25.347, 13.178], [-14.93, -16.033, 16.229], [-12.368, -14.776, 16.206], [-9.716, -13.563, 16.37], [-16.362, -19.739, 16.214], [-13.612, -18.503, 16.463], [-10.992, -17.205, 16.379], [-17.805, -23.579, 16.434], [-15.153, -22.172, 16.389], [-12.45, -20.981, 16.363], [-16.77, -26.152, 16.324], [-14.003, -24.915, 16.474], [-12.951, -16.624, 18.447], [-10.272, -15.361, 18.447], [-14.142, -14.098, 18.447], [-14.44, -20.412, 18.447], [-11.761, -19.149, 18.447], [-15.63, -17.886, 18.447], [-15.928, -24.2, 18.447], [-13.249, -22.938, 18.447], [-17.118, -21.675, 18.447], [-14.737, -26.726, 18.447], [-18.606, -25.463, 18.447], [-14.886, -15.992, 20.497], [-12.207, -14.729, 20.497], [-9.528, -13.467, 20.497], [-16.374, -19.781, 20.497], [-13.696, -18.518, 20.497], [-11.017, -17.255, 20.497], [-17.862, -23.569, 20.497], [-15.184, -22.306, 20.497], [-12.505, -21.043, 20.497], [-16.672, -26.094, 20.497], [-13.993, -24.832, 20.497]]}, "work_of_adhesion_is_capped": "The calculated work to part is larger than the metal's own work of cohesion, so the work of adhesion is the latter. The work to part is the interface's, and a margin of under about 0.1 J/m² doesn't settle which would break first.", "notes_on_the_results": {"warnings": ["The ceramic's top, from which the height is taken, is at its highest C, and 0.23 Å above the bare face's. Of the atoms in its outer 1 Å, 1 of 6 C has risen by 0.23 Å and 2 of 6 C have sunk by 0.10 to 0.14 Å. The rest have kept their heights within 0.1 Å.", "The interface on the other reconstruction lies within 0.1 J/m² of this one, which is too near to tell which would form. It has a height of 2.00 Å.", "The lowest reconstruction that was found lies 0.03 J/m² below the bare slab to which the work to part is counted, but doesn't fit this cell. So the work may be up to that much too high. The searches were short, so there may be lower ones.", "In every placing that PET-MAD tried, some atom left its layer, so this interface is not abrupt."]}, "run_times": ["search of a film's placings with PET-MAD (104 atoms): 148 s on 16 vCPUs (AMD EPYC).", "r²SCAN+rVV10 relaxation of a slab, 6 runs (44 to 104 atoms): 43 to 909 s each on 16 vCPUs (AMD EPYC).", "r²SCAN+rVV10 single point of a bare slab, 2 runs (60 atoms): 33 to 53 s each on 16 vCPUs (Intel Xeon).", "r²SCAN+rVV10 single point of a bare film in the DFT code, 2 runs (44 atoms): 19 to 25 s each on 16 vCPUs (AMD EPYC).", "r²SCAN+rVV10 single point of a joined cell, 2 runs (104 atoms): 62 to 90 s each on 16 vCPUs (AMD EPYC, Intel Xeon).", "search of a film's placings with PET-MAD (104 atoms): 166 s on 16 vCPUs (AMD EPYC).", "r²SCAN+rVV10 relaxation of a joined cell (104 atoms): 286 s on 16 vCPUs (AMD EPYC).", "r²SCAN+rVV10 relaxation of a bare slab, 2 runs (60 atoms): 52 to 308 s each on 16 vCPUs (AMD EPYC).", "r²SCAN+rVV10 relaxation of a bare film in the DFT code, 2 runs (44 atoms): 77 to 480 s each on 16 vCPUs (AMD EPYC, Intel Xeon)."]}